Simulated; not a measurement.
{"formula": "C12H32Er2O22", "space_group": "P-1", "property": "refractive index and optical absorption", "method": {"name": "r²SCAN+rVV10 by independent particles, moved to HSE06's gap, without excitons, local fields, phonons or spin–orbit coupling", "program": "our DFT code", "known_error": "We have no test with 4f electrons held in the core, and in our tests on 54 other crystals with direct gaps over 1.2 eV, it missed the refractive index measured below the gap by 3% on average."}, "notes": ["Local fields would lower the index and the absorption most for light polarised perpendicular to its layers. In our tests on four layered semiconductors, that index less the one within the layers was 0.2 to 0.6 too high, so a large birefringence may be half the real one, and a small one many times too small or of the wrong sign. The 4f electrons of Er are held in the core, so every transition from or to them is missing, and the real crystal can absorb light below these onsets.", "The onsets share the error of HSE06's gap. In our tests on 19 crystals other than halides to which it gave over 6 eV, HSE06 missed the measured gap, mostly an edge of absorption, by 0.65 eV on average, and was usually too narrow.", "Coordinates of k are in the reciprocal axes of the conventional cell.", "The remaining notes are on the crystal's structure and ground state.", "Er is calculated as trivalent, with its 4f electrons held in the core, so their moment and levels are left out. Its PAW file is pslibrary's, regenerated with an added f projector that was set by agreement with VASP.", "The gap in r²SCAN+rVV10 is usually too narrow, but the 4f levels that are left out, above all Pr's and Tb's, can really lie inside a wide gap, and make the real one narrower still."], "values": {"refractive_index_at_long_wavelengths": 1.57, "electronic_permittivity": 2.48, "refractive_index_at_589_nm": 1.59, "refractive_index_at_589_nm_by_polarisation": {"at 30° from a": 1.57, "at 47° from c": 1.58, "at 43° from b": 1.61}, "birefringence_at_long_wavelengths": 0.038, "birefringence_at_589_nm": 0.041, "abbe_number": 67, "onset_of_direct_absorption_at_1_per_μm_eV": 7.16, "onset_above_band_gap_eV": 0.18, "onset_of_direct_absorption_at_10_per_μm_eV": 7.51, "direct_absorption_at_589_nm_per_μm": 0, "efficiency_of_an_ideal_solar_cell_0.5_μm_thick_by_direct_absorption_percent": 0.0}, "structure": {"cell": {"a": 6.387, "b": 9.5, "c": 10.3, "alpha": 78.86, "beta": 89.77, "gamma": 69.86}, "sites": [["Er", "2i", 0.1178, 0.3739, 0.1795], ["H", "2i", -0.0248, 0.1638, 0.3734], ["H", "2i", 0.1274, 0.2179, 0.4603], ["H", "2i", 0.0931, 0.8539, 0.1535], ["H", "2i", 0.102, 0.2993, 0.6418], ["H", "2i", 0.2038, 0.0105, 0.626], ["H", "2i", 0.2351, 0.9825, 0.9563], ["H", "2i", 0.2821, 0.5113, 0.5701], ["H", "2i", 0.3548, 0.1841, 0.6358], ["H", "2i", 0.3203, 0.685, 0.1644], ["H", "2i", 0.345, 0.4559, 0.8924], ["H", "2i", 0.3058, 0.9131, 0.4277], ["H", "2i", 0.3411, 0.9869, 0.2855], ["H", "2i", 0.3551, 0.5728, 0.7638], ["H", "2i", 0.3624, 0.839, 0.6476], ["H", "2i", 0.3174, 0.6582, 0.4514], ["H", "2i", 0.4413, 0.9062, 0.0874], ["C", "2i", 0.0857, 0.7323, 0.0018], ["C", "2i", 0.2119, 0.7843, 0.0938], ["C", "2i", 0.2924, 0.4744, 0.3764], ["C", "2i", 0.3439, 0.8753, 0.0178], ["C", "2i", 0.3746, 0.5335, 0.4834], ["C", "2i", 0.4949, 0.2124, 0.0695], ["O", "2i", 0.0389, 0.8004, 0.8832], ["O", "2i", 0.0239, 0.6174, 0.0444], ["O", "2i", 0.084, 0.2173, 0.3679], ["O", "2i", 0.0865, 0.5278, 0.3392], ["O", "2i", 0.194, 0.2027, 0.6177], ["O", "2i", 0.2281, 0.9134, 0.5982], ["O", "2i", 0.265, 0.5142, 0.8058], ["O", "2i", 0.3644, 0.8887, 0.3437], ["O", "2i", 0.4242, 0.3584, 0.0434], ["O", "2i", 0.4227, 0.3722, 0.3204], ["O", "2i", 0.4202, 0.144, 0.1657]], "relaxed_in": "r²SCAN+rVV10", "starting_structure": "a measured one from the Crystallography Open Database"}, "ground_state": {"method": "r²SCAN+rVV10", "program": "our DFT code", "energy_above_hull_meV_per_atom": 56, "magnetic_order_without_4f_moments": "none"}, "notes_on_the_results": {"notes": ["Every transition is moved up by 1.32 eV, which makes the least direct gap 7.06 eV, as in HSE06. The band gap in HSE06 is 6.98 eV, and without phonons nothing is absorbed between the two.", "The transition across r²SCAN+rVV10's least direct gap, at the zone-boundary point k = (0, 0.5, 0.5), is forbidden or nearly so: its Kane energy 2|p|²/m is under 0.01 eV. The first transition at that point whose mean Kane energy is 1 eV or more lies 0.62 eV higher.", "The polarisations' onsets lie close together: their spread, from where one reaches 1 per μm to where all do, is 0.08 eV.", "Up to 14 eV, the mean ε₂, smoothed by 0.1 eV, has peaks of 2.1 at 8.3 eV and 2.5 at 10.5 eV.", "The remaining notes are on the crystal's structure and ground state.", "Its volume ends 8% smaller than in the measured structure from which it began. The calculation leaves out thermal and zero-point expansion."]}, "run_times": {"this_property": ["Our DFT code, HSE06 single point with band energies (68 atoms, 12 k-points, bands at 6 k-points): 10 min on 16 vCPUs (AMD EPYC).", "Our DFT code, r²SCAN+rVV10 single point with independent-particle optics (68 atoms, 36 k-points, 18-point k-mesh for the optics, 285 bands, k·p interpolation between the k-points): 50 s on 16 vCPUs (AMD EPYC).", "Our DFT code, r²SCAN+rVV10 single point with independent-particle optics (68 atoms, 36 k-points, 1 k-point for the optics, 121 empty bands): 43 s on 16 vCPUs (AMD EPYC).", "Together these used 3.1 vCPU-hours."]}}